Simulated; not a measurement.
{"material": "amorphous Ti₈₃Al₁₇ oxide", "nominal_atomic_percent": {"Al": 5.83, "O": 65.69, "Ti": 28.47}, "how_its_cells_were_made": "The learned potential PET-MAD-S 1.6 cooled 6 melts of about 102 atoms (starting temperature 2900 to 3500 K) at 63 to 77 K/ps, with its pressure corrected to DFT's, to 45% of their starting temperature, and then to 300 K in a few ps. VASP, in r²SCAN+rVV10 without spin, then relaxed each glass's atoms and volume at 0 K. Springs kept the hot anions from pairing. So fast a quench leaves more disorder than a real glass has, and the composition may really crystallise or unmix.", "cell": "Number 6 of 6. One cell's values scatter about the glass's.", "atoms_in_the_cell": {"Al": 6, "O": 67, "Ti": 29}, "structure": {"method": "A learned potential's quench, last relaxed in r²SCAN+rVV10 by our DFT code.", "cubic_cell_side_angstrom": 10.543, "positions_angstrom": {"Al": [[6.29, 4.73, 9.26], [2.39, 9.11, 1.18], [3.87, 5.74, 4.51], [4.75, 7.51, 10.16], [5.04, 9.51, 2.14], [8.61, 6.95, 8.92]], "O": [[2.59, 4.42, 8.67], [8.49, 7.08, 1.47], [7.99, 3.55, 3.52], [9.51, 4.74, 1.19], [1.26, 5.55, 0.73], [5.84, 5.79, 7.72], [10.4, 6.29, 3.12], [10.52, 3.64, 3.35], [2.5, 8.81, 6.62], [1.3, 9.13, 4.33], [1.31, 6.31, 7.91], [8.42, 8.74, 9.12], [6.51, 0.23, 7.4], [10.15, 4.67, 5.9], [2.03, 0.47, 0.91], [3.93, 5.63, 2.69], [1.58, 8.68, 10.15], [6.54, 8.16, 6.15], [8.46, 6.2, 7.36], [1.5, 7.79, 2.04], [9.49, 2.34, 7.16], [5.02, 5.78, 10.43], [9.09, 0.17, 2.62], [7.7, 1.86, 1.65], [6.67, 9.29, 1.42], [1.31, 3.28, 10.33], [4.99, 0.75, 1.83], [6.51, 5.61, 2.28], [4.03, 3.84, 4.66], [1.96, 1.45, 8.81], [7.13, 0.42, 4.79], [4.19, 10.38, 5.9], [7.29, 3.46, 8.26], [5.8, 8.61, 9.28], [10.01, 8.84, 1.02], [5.48, 3.21, 2.68], [4.01, 2.59, 0.4], [1.95, 5.38, 4.37], [3.28, 7.52, 4.35], [7.71, 4.34, 5.75], [0.37, 8.69, 7.98], [3.18, 9.87, 2.68], [6.42, 1.03, 9.84], [0.57, 7.13, 5.61], [4.1, 8.5, 0.91], [5.19, 9.24, 3.93], [10.09, 0.36, 9.69], [6.56, 3.85, 0.32], [1.28, 0.4, 6.46], [2.89, 1.48, 3.92], [5.68, 5.57, 4.89], [10.38, 2.17, 1.32], [2.36, 3.21, 2.28], [3.59, 7.07, 8.87], [4.89, 3.71, 8.61], [8.27, 8.69, 3.74], [3.32, 5.72, 6.33], [3.32, 9.72, 8.75], [9.83, 1.47, 4.52], [8.27, 6.42, 4.6], [4.18, 1.62, 7.9], [7.55, 5.91, 9.82], [10.14, 6.84, 9.84], [9.48, 9.76, 6.03], [10.02, 4.41, 8.71], [1.56, 3.14, 5.89], [5.92, 2.58, 5.94]], "Ti": [[4.07, 5.49, 7.93], [6.16, 2.06, 0.91], [10.42, 6.87, 1.3], [5.98, 2.13, 7.65], [5.98, 9.79, 5.57], [1.26, 5.52, 6.22], [10.25, 9.1, 9.74], [2.21, 8.22, 8.39], [0.84, 1.43, 10.36], [2.98, 0.26, 7.43], [8.75, 10.31, 4.44], [3.28, 2.79, 9.29], [9.13, 4.86, 4.32], [0.9, 5.17, 9.41], [9.19, 2.12, 2.76], [3.27, 1.4, 2.1], [1.36, 7.2, 3.8], [0.57, 9.04, 6.12], [3.26, 9.34, 4.54], [0.71, 3.9, 1.6], [7.82, 5.37, 1.05], [8.79, 4.07, 7.33], [8.31, 8.97, 2.0], [2.44, 3.24, 4.22], [6.86, 9.95, 9.04], [5.02, 4.81, 1.63], [0.23, 1.87, 6.05], [6.11, 3.75, 4.47], [7.1, 6.39, 6.0]]}}, "density": {"method": "The volume that VASP's r²SCAN+rVV10 gave after the learned potential's quench.", "known_error": "It was 4% from the measured density (root mean square) in 45 oxide glasses and dense films.", "g_per_cm3": 3.72}, "thermal_conductivity": {"method": "Calculated by the harmonic theory of Allen and Feldman, in r²SCAN+rVV10 without spin, by our plane-wave PAW DFT code. That relaxed the cell's atoms again at its volume, to 0.003 eV/Å, and found its force constants by perturbation theory, at 500 eV and Γ. They were interpolated to 4×4×4 wavevectors, with the long-ranged forces of the Born charges. A mode's diffusivity sums its couplings to the others by the heat flux, and we gave that sum's delta function a Gaussian's standard deviation of 1.3 meV, which is four spacings of the lower half of the modes. The modes have Bose–Einstein statistics, and the structure is frozen at every temperature. Anharmonicity, the long free paths of sound waves, any electrons' heat and a film's interfaces are left out.", "known_error": "It usually reads low, and it failed its check on films. For about 55 bulk oxide glasses at room temperature, it gave a median 0.8 of the measured value, and 0.65 to 1.1 for eight in ten. About a quarter of those were measured as diffusivities, which we multiplied by our own heat capacities. For 19 oxide and nitride films the median was 0.8 too, but that range was 0.5 to 1.6, and it predicted the changes between one laboratory's films no better than assuming none. In–Zn and In–Ga–Zn oxides read 0.45 to 0.75, and no oxide of Hf or Zr could be checked. Other temperatures are nearly unchecked, and the cold values can be much lower still, as Si₃N₄'s was at 100 K.", "at_300_k_w_per_m_k": 1.17, "along_x_y_and_z_at_300_k_w_per_m_k": [1.17, 1.13, 1.22], "by_temperature_w_per_m_k": {"100 K": 0.504, "150 K": 0.756, "200 K": 0.943, "250 K": 1.08, "300 K": 1.17, "400 K": 1.3, "500 K": 1.37, "600 K": 1.41}}, "dielectric_response": {"method": "Perturbation theory in r²SCAN+rVV10 by our DFT code, on a shifted 2×2×2 mesh, with the ions' part from the harmonic modes at Γ. One soft mode can dominate that part in a cell.", "known_error": "These weren't themselves checked against measurements. In 356 oxide cells both constants were a median 2% above those of a method in VASP, whose static constant erred by about 25% against measured oxides. That one was 1.6 to 1.8 times too high for five of nine films with much La or Zr, and only 0.4 to 0.6 of the four highest measured constants, those of Nb₂O₅, SrTa₂O₆, LaLuO₃ and a bismuth borate.", "electronic_dielectric_constant": 4.97, "static_dielectric_constant": 21.1, "mean_born_charges_e": {"Al": 3.33, "O": -2.45, "Ti": 4.98}}, "run_times": ["r²SCAN+rVV10 relaxation, perturbation theory with a field and Allen–Feldman sums in our DFT code (102 atoms): 609 s on 16 vCPUs (AMD EPYC)."]}